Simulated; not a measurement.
{"formula": "C30H22N2S6", "space_group": "P-1", "property": "relaxed structure and formation energy", "method": {"name": "r²SCAN+rVV10", "program": "dft", "known_error": "On molecular and organic crystals with hydrogen in our tests, none with a Hubbard U, it put 14 formation energies 0.1 eV per atom below their measured enthalpies, and made volumes 5% too small, on average. Its competing phases and elements may have used any of our builds. Put on one zero, their energies agreed within 0.13 meV per atom in nine of ten, but about one magnetic run in fifty ended in another state."}, "notes": ["The hull is built from a list of measured and predicted phases of these elements, in the same method. Most of those were relaxed by a learned potential and then loosely by DFT, which in a few left the potential's cell as it was.", "The formation energy leaves out zero-point energy, which matters with so much hydrogen.", "The cohesive energy is relative to free atoms, and not to free molecules.", "An organic compound can lie far above the hull and still keep, since its bonds change only over high barriers.", "The groups are judged by their atoms' distances, and leave out bonds to metals.", "A label such as C1 counts that element's sites, in the structure's order.", "The formation energy is relative to graphite, H₂ molecules, N₂ molecules and orthorhombic S₈.", "Our list of phases has no other structure of this formula, so none was compared."], "caution": "Some of these results are doubtful; see the notes after them.", "values": {"formation_energy_eV_per_atom": 0.012, "energy_above_hull_meV_per_atom": 162, "cohesive_energy_eV_per_atom": 5.17, "band_gap_eV": 0.24, "gap_is_direct": true, "least_direct_gap_eV": 0.24, "density_g_per_cm3": 1.62, "volume_Å3_per_atom": 10.29, "magnetic_order": "none", "covalent_groups_of_non_metals_per_formula_unit": {"C20H12": 1, "C10H10N2S6": 1}, "dimensions_of_bonding": 0, "is_polar": false, "nearest_neighbours_Å": {"C–H": 1.08, "C–N": 1.36, "C–C": 1.37, "C–S": 1.65}, "neighbours": {"C1, C2, C3, C8, C10 and C14": "1 H at 1.08 to 1.09 Å and 2 C at 1.37 to 1.41 Å (C–C–C 120 to 122°)", "C4": "1 N at 1.36 Å and 2 S at 1.65 and 1.75 Å", "C5, C7, C11 and C12": "3 C at 1.39 to 1.46 Å", "C6": "2 H at 1.09 Å (109° apart), 1 N at 1.47 Å and 1 C at 1.52 Å (N–C–C 113°)", "C9": "3 H at 1.09 Å and 1 C at 1.52 Å", "C13": "2 C at 1.38 and 1.45 Å (125° apart) and 1 S at 1.74 Å", "C15": "1 N at 1.38 Å, 1 C at 1.45 Å (N–C–C 111°) and 1 S at 1.65 Å", "H1, H2, H3, H4, H5, H6, H7, H8, H9, H10 and H11": "1 C at 1.08 to 1.09 Å", "N": "3 C (1 at 1.36, 1 at 1.38 and 1 at 1.47 Å)", "S1 and S3": "1 C at 1.65 Å", "S2": "2 C at 1.74 and 1.75 Å (91° apart)"}, "lowest_mixture_of_other_formulas": [{"formula": "C", "share_of_atoms": 0.442}, {"formula": "CH4", "space_group": "I-43m", "share_of_atoms": 0.292, "formation_energy_eV_per_atom": -0.258, "structure_is_from": "the Materials Project"}, {"formula": "(NH4)2S5", "space_group": "P2_1/c", "share_of_atoms": 0.25, "formation_energy_eV_per_atom": -0.3, "structure_is_from": "the Materials Project"}, {"formula": "S", "share_of_atoms": 0.017}], "energy_above_that_mixture_meV_per_atom": 162}, "structure": {"cell": {"a": 7.263, "b": 8.115, "c": 11.628, "alpha": 69.03, "beta": 77.05, "gamma": 92.85}, "sites": [["C", "2i", 0.0132, 0.4451, 0.2154], ["C", "2i", 0.0912, 0.3154, 0.2949], ["C", "2i", 0.1205, 0.5514, 0.0918], ["C", "2i", 0.1516, 0.852, 0.2478], ["C", "2i", 0.281, 0.2888, 0.2533], ["C", "2i", 0.2925, 0.614, 0.3882], ["C", "2i", 0.3072, 0.5286, 0.0452], ["C", "2i", 0.3457, 0.7684, 0.8311], ["C", "2i", 0.3693, 0.6735, 0.4802], ["C", "2i", 0.3636, 0.1583, 0.3355], ["C", "2i", 0.3907, 0.3948, 0.1267], ["C", "2i", 0.419, 0.6361, 0.9154], ["C", "2i", 0.4328, 0.9591, 0.0575], ["C", "2i", 0.4524, 0.869, 0.7065], ["C", "2i", 0.4633, 0.817, 0.1666], ["H", "2i", 0.0106, 0.2333, 0.3913], ["H", "2i", 0.0533, 0.6522, 0.0322], ["H", "2i", 0.1324, 0.5343, 0.7525], ["H", "2i", 0.1432, 0.5553, 0.4286], ["H", "2i", 0.2024, 0.7968, 0.8603], ["H", "2i", 0.2934, 0.7765, 0.5006], ["H", "2i", 0.278, 0.0805, 0.4316], ["H", "2i", 0.3496, 0.5591, 0.5696], ["H", "2i", 0.3737, 0.5164, 0.3639], ["H", "2i", 0.3876, 0.9695, 0.6446], ["H", "2i", 0.5213, 0.7248, 0.4422], ["N", "2i", 0.3018, 0.7608, 0.2674], ["S", "2i", 0.055, 0.1761, 0.6488], ["S", "2i", 0.2024, 0.0116, 0.0919], ["S", "2i", 0.3346, 0.2657, 0.8269]], "relaxed_in": "r²SCAN+rVV10", "before_relaxation": {"source": "a measured one from the Crystallography Open Database", "space_group": "P-1", "cell": {"a": 7.541, "b": 8.263, "c": 11.632, "alpha": 70.08, "beta": 75.07, "gamma": 89.43}, "sites": [["C", "2i", 0.0229, 0.4369, 0.216], ["C", "2i", 0.1036, 0.3118, 0.2905], ["C", "2i", 0.1247, 0.5438, 0.0948], ["C", "2i", 0.1563, 0.8518, 0.2423], ["C", "2i", 0.2905, 0.288, 0.2484], ["C", "2i", 0.2987, 0.62, 0.3808], ["C", "2i", 0.3084, 0.5252, 0.0465], ["C", "2i", 0.3405, 0.7624, 0.8385], ["C", "2i", 0.36, 0.6794, 0.4751], ["C", "2i", 0.3775, 0.1606, 0.326], ["C", "2i", 0.3947, 0.3933, 0.1248], ["C", "2i", 0.4155, 0.6334, 0.9193], ["C", "2i", 0.4339, 0.9597, 0.0556], ["C", "2i", 0.4434, 0.8629, 0.7173], ["C", "2i", 0.4657, 0.8184, 0.1623], ["H", "2i", 0.0343, 0.2409, 0.3704], ["H", "2i", 0.0672, 0.6295, 0.0455], ["H", "2i", 0.1007, 0.5481, 0.7545], ["H", "2i", 0.1733, 0.5672, 0.4184], ["H", "2i", 0.2179, 0.7823, 0.8662], ["H", "2i", 0.2817, 0.7639, 0.495], ["H", "2i", 0.311, 0.0924, 0.4076], ["H", "2i", 0.3523, 0.5824, 0.5512], ["H", "2i", 0.3767, 0.533, 0.3622], ["H", "2i", 0.3883, 0.9476, 0.6652], ["H", "2i", 0.485, 0.7297, 0.4388], ["N", "2i", 0.3075, 0.7638, 0.2614], ["S", "2i", 0.0468, 0.1772, 0.6559], ["S", "2i", 0.2058, 0.0093, 0.0911], ["S", "2i", 0.3369, 0.265, 0.8319]]}}, "measured": ["Measured at 298 K: a = 7.541 Å, b = 8.263 Å, c = 11.632 Å, α = 70.08°, β = 75.07° and γ = 89.43° (Fan et al., CrystEngComm, 2019; COD 7233019). The relaxed volume is 5.9% smaller. In the measured cell, the relaxed fractional coordinates put every atom but H within 0.13 Å of its measured place, and every H within 0.31 Å. A measured place of H is often rough, above all where it was found with X-rays, which hardly see H and put it too near the atom that it is bonded to."], "notes_on_the_results": {"notes": ["DFT reaches this structure both by itself and after a learned potential has taken the relaxation's first steps. No distortion of lower symmetry was looked for, except any that an order of spins or orbitals brings, so the crystal may be unstable against one.", "With a gap as narrow as this crystal's, r²SCAN+rVV10 can put the wrong valley lowest, as it does in Ge.", "Its volume ends 6% smaller than in the measured structure from which it began. The calculation leaves out thermal and zero-point expansion.", "The strongest bonds, judged by their lengths, form separate C₂₀H₁₂ and C₁₀H₁₀N₂S₆ groups, and the shortest contact between those is H–H at 2.26 Å. That joins two of one kind of part, and not parts of different kinds. Between atoms other than H it is C–C at 3.31 Å.", "No moments survive from a start with parallel spins.", "The band gap is direct, at Γ.", "In r²SCAN+rVV10, a gap as narrow as this crystal's is often half the real one, or less."]}, "run_times": {"relaxation_and_ground_state": ["The learned potential PET-MAD, first guess at the structure, which DFT may not use (60 atoms): 38 s on 4 vCPUs (Intel Xeon).", "r²SCAN+rVV10 single point, 4 runs (60 atoms): from 9 s (24 k-points, light settings) to 28 s (24 k-points, spin-polarised, light settings) on 16 vCPUs, summing to 66 s.", "r²SCAN+rVV10 relaxation, 5 runs (60 atoms): from 12 s (18 k-points, 6 steps) to 50 s (36 k-points, 12 steps) on 16 vCPUs, summing to 2.9 min.", "r²SCAN+rVV10 single point with band energies, 2 runs (60 atoms, 48 k-points): 16 s (bands at 7 k-points) and 45 s (bands at 154 k-points) on 16 vCPUs (Intel Xeon).", "Together these used 83 vCPU-minutes."]}}